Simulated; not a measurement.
{"series": "Rh(CH3NC(CH3)NCH2)(CO)2*, on the clean faces of conductors", "what_changes": "the face", "about": "These values are gathered from the members' own records, and the series may have further members that aren't given here. A pair of members is compared in the methods that have both. The methods disagree on it if two put it in opposite orders, each by more than any stated margin, and it's otherwise too close to tell if one is within that margin. Signs are counted likewise. A percentage is null where the mean size is within the margin. Agreement between methods doesn't show that they're right.", "quantities": [{"quantity": "the energy of Rh(solid) + 6 CH4(g) + 2 NH3(g) + 2 H2O(g) → Rh(CH3NC(CH3)NCH2)(CO)2* + 13 H2(g), in eV", "methods_and_checks": ["Plane-wave PAW DFT. rev-vdW-DF2 made the structures and vibrations, from starts that learned potentials proposed, and r²SCAN+rVV10, optB88-vdW and RPBE are single points on those structures. optB88-vdW is close kin to rev-vdW-DF2, so their agreement shows little, and RPBE has no dispersion, so it binds large fragments too weakly. A star marks what is adsorbed. Each fragment is alone in its cell on a clean face, where a film that grows is crowded and rough. Energies are electronic, with no zero-point energy unless they say so. Against 9 binding energies of H, O and small molecules on Ru, Rh and Ir, derived from measurements, the mean absolute error was 0.33 eV (29% of the mean size) in rev-vdW-DF2, 0.49 (43%) in r²SCAN+rVV10, 0.33 (29%) in optB88-vdW and 0.29 (25%) in RPBE. In rev-vdW-DF2, all of them were too strong. RPBE's error is mostly that of NH₃ and two alkanes, which it binds too weakly or not at all. In rev-vdW-DF2, 7 differences between them of over 0.2 eV (0.61 on average) were 25% off, and 100% had the right sign. So rev-vdW-DF2 missed our pass mark (0.2 eV and 25%, with differences under 50% off and 85% right in sign). Trends between faces are barely tested. No measured case had a halogen, a precursor or a large ligand, or was on Mo or a compound. In all 26 whole reactions that were checked against tabulated enthalpies (of metal halides, carbonyls and RuO₄), all four methods put the way from the gaseous precursor to the film too far uphill, by a mean 1.6 to 1.9 eV a molecule (47% to 57% of the mean size). Their spread doesn't show this error, and how it's shared among the steps is unknown."], "members": [{"member": "Rh(111)", "note": "It has a ligand that touches its Rh only by another atom than the usual C, which is 2.82 Å away.", "rev-vdW-DF2": 5.84, "r²SCAN+rVV10": 6.42, "optB88-vdW": 5.63, "RPBE": 9.33}, {"member": "RhAl(110)", "note": "In DFT 1 of its 4 starts didn't stay whole, and the lowest of those became Rh(CO)2* + CH3NC(CH3)NCH2*, so this minimum may be a high and short-lived one, whose energy is no guide to how strongly the face binds it.", "rev-vdW-DF2": 6.46, "r²SCAN+rVV10": 7.32, "optB88-vdW": 6.19, "RPBE": 9.17}], "agreement": {"margin": 0.05, "all methods but RPBE": {"on_each_member's_sign": {"agree": 2, "disagree": 0}, "on_each_pair's_order": {"agree": 1, "disagree": 0}}, "all methods": {"on_each_member's_sign": {"agree": 2, "disagree": 0}, "on_each_pair's_order": {"agree": 0, "disagree": 1}}, "r²SCAN+rVV10 against rev-vdW-DF2": {"on_each_member's_sign": {"agree": 2, "disagree": 0}, "on_each_pair's_order": {"agree": 1, "disagree": 0}, "mean_difference": 0.72, "mean_absolute_difference_as_percent_of_the_mean_size": 11.7, "mean_absolute_difference_in_changes_between_members_as_percent_of_their_mean_size": 45.2}, "optB88-vdW against rev-vdW-DF2": {"on_each_member's_sign": {"agree": 2, "disagree": 0}, "on_each_pair's_order": {"agree": 1, "disagree": 0}, "mean_difference": -0.24, "mean_absolute_difference_as_percent_of_the_mean_size": 3.9, "mean_absolute_difference_in_changes_between_members_as_percent_of_their_mean_size": 9.7}, "RPBE against rev-vdW-DF2": {"on_each_member's_sign": {"agree": 2, "disagree": 0}, "on_each_pair's_order": {"agree": 0, "disagree": 1}, "mean_difference": 3.1, "mean_absolute_difference_as_percent_of_the_mean_size": 50.4, "mean_absolute_difference_in_changes_between_members_as_percent_of_their_mean_size": 125.8}}}]}